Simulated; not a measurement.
{"formula": "CsPbPuCl6", "space_group": "P1", "property": "magnetic ground state among collinear orders", "method": {"name": "r²SCAN+rVV10", "program": "dft", "known_error": "On compounds of Ce, Yb and the actinides in our tests, it told rightly whether a magnet has a net moment or is an antiferromagnet in 29 of 41, and gave moments to 30 of 43 that have no magnetic order."}, "notes": ["The moments are spins alone, and a site's is that within a sphere whose radius is about 0.4 of its atom's shortest bond.", "The values with spin–orbit coupling rest on a further run, with no atom moved and the spins started along c. All the others leave it out. A small change in an actinide's spin doesn't show that the coupling matters little.", "The crystal's structure is within 0.1 Å of space group P3.", "A partly filled 5f shell has several states in r²SCAN, and a calculation can end in one that is up to 0.1 eV per atom above the lowest, with another gap and another ranking of the magnetic orders. An order of the 5f electrons can distort a crystal far more here than it really does: in our tests it strained a cubic one by 3.5%.", "The moments on plutonium are the spins alone, without the orbital moment, which opposes the spin and is usually as large or larger. The real moments on plutonium, and their order, may be quite different, or they may vanish. With five 5f electrons plutonium's real moment is about 1 μB at most, and with six it is zero, so a larger spin here doesn't mean a larger real moment.", "r²SCAN puts the filled 5f levels of plutonium too high and the empty ones too low, so the real gap may be much wider than r²SCAN's, as it was by 1.5 to 2 eV in our tests of three dioxides.", "With spin–orbit coupling a gap in r²SCAN+rVV10 is usually too narrow, so it needn't be nearer the real one than the gap without."], "caution": "Some of these results are doubtful; see the notes after them.", "values": {"magnetic_order": "ferromagnetic", "kind_of_order_is_decided_in_this_method": false, "net_moment_μB_per_formula_unit": 5.0, "magnetisation_T": 0.21, "site_moments_μB": {"Pu": 4.7}, "with_spin_orbit": {"sizes_of_spin_moments_μB": {"Pu": 4.53}, "net_spin_moment_μB_per_formula_unit": 4.85}, "without_it_on_the_same_k_points": {"sizes_of_spin_moments_μB": {"Pu": 4.7}, "net_spin_moment_μB_per_formula_unit": 5.0}, "list_of_orders_from_another_structure_or_filling": [{"order": "spins opposed in all of the Pu–Pu pairs at 5.82 Å and 2/3 at 7.43 Å", "energy_meV_per_magnetic_atom": -1.4}, {"order": "parallel spins", "energy_meV_per_magnetic_atom": 0}, {"order": "spins opposed in all of the Pu–Pu pairs at 5.82 Å and none at 7.43 Å", "energy_meV_per_magnetic_atom": 0.1}, {"order": "spins opposed in none of the Pu–Pu pairs at 5.82 Å and 2/3 at 7.43 Å", "energy_meV_per_magnetic_atom": 0.2}]}, "structure": {"cell": {"a": 5.816, "b": 7.412, "c": 7.438, "alpha": 119.87, "beta": 90.15, "gamma": 90.09}, "sites": [["Cs", "1a", 0, 0, 0], ["Pb", "1a", 0.6314, 0.6666, 0.3317], ["Pu", "1a", 0.6935, 0.3342, 0.6668], ["Cl", "1a", 0.4774, 0.2673, 0.9498], ["Cl", "1a", 0.4789, 0.6849, 0.7338], ["Cl", "1a", 0.4801, 0.0443, 0.313], ["Cl", "1a", 0.9604, 0.9869, 0.5433], ["Cl", "1a", 0.9609, 0.4554, 0.4431], ["Cl", "1a", 0.9624, 0.5564, 0.0169]], "relaxed_in": "r²SCAN+rVV10", "starting_structure": "a calculated one from the Alexandria database"}, "ground_state": {"method": "r²SCAN+rVV10", "program": "dft", "energy_above_hull_meV_per_atom": 43}, "notes_on_the_results": {"notes": ["By their coarse meshes of k-points, the list's energies can be several meV off.", "The runs in the list of orders had another structure, spin state or filling of the orbitals than the ground state, so their energies don't measure the coupling of its spins.", "The crystal's relaxation began in space group C2 with 9 atoms in the primitive cell, and didn't keep that symmetry.", "The magnetic order is undecided, since the lowest states are too close to rank with confidence. One of them has opposed spins and no net moment, and the values are for another.", "This is the lowest state found from 14 collinear starts. The list's distances and energies, per Pu, are from rougher runs with fewer k-points, on one structure from earlier in the search, far from the final one. With the two compared states relaxed and with the full k-points, the best other state lies 0.1 meV per Pu higher.", "Parallel spins gain 208 meV per Pu by a distortion that changes the crystal's symmetry, to which an opposed order led, and the comparison allows for that. Much of that gain may come from another filling of the f orbitals, and not from the atoms' moves."]}}